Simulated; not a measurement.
{"material": "amorphous Si₈₆Ca₁₄ oxynitride with 25% N", "nominal_atomic_percent": {"Ca": 5.28, "N": 15.58, "O": 46.73, "Si": 32.41}, "how_its_cells_were_made": "The learned potential PET-MAD-S 1.6 cooled 6 melts of about 102 atoms (starting temperature 3700 to 4200 K) at 82 to 93 K/ps, with its pressure corrected to DFT's, to 45% of their starting temperature, and then to 300 K in a few ps. VASP, in r²SCAN+rVV10 without spin, then relaxed each glass's atoms and volume at 0 K. Springs kept the hot anions from pairing. So fast a quench leaves more disorder than a real glass has, and the composition may really crystallise or unmix.", "cells": 6, "density": {"method": "The volume that VASP's r²SCAN+rVV10 gave after the learned potential's quench.", "known_error": "It was 4% from the measured density (root mean square) in 45 oxide glasses and dense films.", "g_per_cm3": 2.54}, "thermal_conductivity": {"method": "Calculated by the harmonic theory of Allen and Feldman, in r²SCAN+rVV10 without spin, by our plane-wave PAW DFT code. That relaxed each cell's atoms again at its volume, to 0.003 eV/Å, and found its force constants by perturbation theory, at 500 eV and Γ. They were interpolated to 4×4×4 wavevectors, with the long-ranged forces of the Born charges. A mode's diffusivity sums its couplings to the others by the heat flux, and we gave that sum's delta function a Gaussian's standard deviation of 1.5 meV, which is four spacings of the lower half of the modes. The modes have Bose–Einstein statistics, and the structure is frozen at every temperature. Anharmonicity, the long free paths of sound waves, any electrons' heat and a film's interfaces are left out.", "known_error": "It usually reads low, and it failed its check on films. For about 55 bulk oxide glasses at room temperature, it gave a median 0.8 of the measured value, and 0.65 to 1.1 for eight in ten. About a quarter of those were measured as diffusivities, which we multiplied by our own heat capacities. For 19 oxide and nitride films the median was 0.8 too, but that range was 0.5 to 1.6, and it predicted the changes between one laboratory's films no better than assuming none. In–Zn and In–Ga–Zn oxides read 0.45 to 0.75, and no oxide of Hf or Zr could be checked. Other temperatures are nearly unchecked, and the cold values can be much lower still, as Si₃N₄'s was at 100 K.", "numerical_tests": "In tests on three to fourteen oxide cells each, other k-points, a higher cutoff or HSE06 moved the value at 300 K by under 2%. Twice the atoms moved Al₂O₃'s by 2%, and SiO₂'s by −1 ± 8%. VASP's force constants, with our own sum, agreed within 3% in two cells.", "cautions": ["Some of these results are doubtful; see the notes after them."], "at_300_k_w_per_m_k": 0.91, "its_standard_error_over_the_cells": 0.02, "by_cell_at_300_k_w_per_m_k": {"1": 0.976, "2": 0.893, "3": 0.919, "4": 0.867, "5": 0.913, "6": 0.892}, "thermal_diffusivity_at_300_k_mm2_per_s": 0.498, "by_temperature_w_per_m_k": {"100 K": 0.419, "150 K": 0.606, "200 K": 0.739, "250 K": 0.836, "300 K": 0.91, "400 K": 1.01, "500 K": 1.07, "600 K": 1.12}, "notes_on_the_results": {"cautions": ["In cell 4, some interpolated modes away from Γ are imaginary, and are left out."]}}, "minimum_thermal_conductivity": {"method": "Cahill and Pohl's formula, for comparison, with the speeds of sound from Voigt's averages of VASP's r²SCAN+rVV10 elastic constants. For those a learned potential proposed how the ions follow a strain.", "known_error": "For about 75 oxides and nitrides, the value at 300 K was a median 1.0 times the measured one, and 0.7 to 1.6 for eight in ten. Such cells' Young's moduli average about a fifth under the measured ones, so the speeds are probably a tenth low.", "longitudinal_and_transverse_speeds_km_per_s": [6.58, 3.81], "at_300_k_w_per_m_k": 1.2, "at_high_temperature_w_per_m_k": 1.4}, "thermodynamics": {"method": "Our harmonic sums over the same r²SCAN+rVV10 modes of our DFT code, at constant volume.", "known_error": "They weren't checked against measurements. They leave out anharmonicity, expansion, the glass transition and the configurational entropy.", "heat_capacity_j_per_g_k": {"100 K": 0.244, "150 K": 0.394, "200 K": 0.521, "250 K": 0.628, "300 K": 0.718, "400 K": 0.854, "500 K": 0.945, "600 K": 1.01}, "vibrational_entropy_at_300_k_j_per_k_and_mole_of_atoms": 13.7, "zero_point_energy_mev_per_atom": 102.0}, "vibrations": {"method": "Our sums over the same harmonic r²SCAN+rVV10 modes and Allen–Feldman diffusivities of our DFT code, with the cells pooled. A participation ratio is 1 where all atoms share a mode's energy equally.", "known_error": "They weren't checked against measurements. In four cells of various glasses, VASP's wavenumbers agreed within about 5 cm⁻¹ (root mean square). So small a cell describes the lowest band poorly, and overstates a localised mode's participation ratio.", "columns": ["per cent of the modes", "their mean diffusivity in mm²/s", "per cent of the conductivity at 300 K", "their mean participation ratio at Γ", "per cent of the infrared intensity at Γ, by the Born charges of every cell"], "by_wavenumber_per_cm": {"0 to 100": [4.6, 0.935, 14.4, 0.28, 0.3], "100 to 200": [11.9, 0.682, 25.9, 0.4, 1.0], "200 to 300": [12.6, 0.575, 21.5, 0.45, 2.0], "300 to 400": [13.2, 0.476, 16.7, 0.49, 4.2], "400 to 500": [11.7, 0.373, 10.1, 0.46, 8.9], "500 to 600": [6.4, 0.26, 3.3, 0.38, 4.2], "600 to 700": [5.7, 0.282, 2.5, 0.31, 3.9], "700 to 800": [7.2, 0.259, 2.4, 0.31, 6.7], "800 to 900": [6.4, 0.157, 1.0, 0.22, 12.7], "900 to 1000": [6.4, 0.164, 0.8, 0.15, 23.3], "1000 to 1100": [7.1, 0.225, 0.9, 0.18, 20.2], "1100 to 1200": [5.0, 0.254, 0.5, 0.14, 9.5], "1200 to 1300": [1.7, 0.167, 0.1, 0.06, 2.7], "1300 to 1400": [0.1, 0.009, 0.0, 0.02, 0.1], "1400 to 1500": [0.1, 0.033, 0.0, 0.02, 0.2]}}, "dielectric_response": {"method": "Perturbation theory in r²SCAN+rVV10 by our DFT code, on a shifted 2×2×2 mesh, with the ions' part from the harmonic modes at Γ. One soft mode can dominate that part in a cell, so these are medians over every cell.", "known_error": "These weren't themselves checked against measurements. In 356 oxide cells both constants were a median 2% above those of a method in VASP, whose static constant erred by about 25% against measured oxides. That one was 1.6 to 1.8 times too high for five of nine films with much La or Zr, and only 0.4 to 0.6 of the four highest measured constants, those of Nb₂O₅, SrTa₂O₆, LaLuO₃ and a bismuth borate.", "electronic_dielectric_constant": 2.67, "static_dielectric_constant": 6.26, "mean_born_charges_e": {"Ca": 2.32, "N": -2.06, "O": -1.75, "Si": 3.14}}, "run_times": ["r²SCAN+rVV10 relaxation, perturbation theory with a field and Allen–Feldman sums in our DFT code, 6 runs (101 to 104 atoms): 410 to 485 s each on 16 vCPUs (AMD EPYC)."]}